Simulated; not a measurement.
{"formula": "RbKMoSe4", "space_group": "P2_1/m", "property": "relaxed structure and formation energy", "method": {"name": "r²SCAN+rVV10", "program": "dft"}, "notes": ["A learned potential took the relaxation's first steps, and DFT finished it. No distortion of lower symmetry was looked for, except any that an order of spins or orbitals brings, so the crystal may be unstable against one.", "The hull is built from a list of measured and predicted phases of these elements, in the same method. Most of those were relaxed by a learned potential and then loosely by DFT, which in a few left the potential's cell as it was.", "In our tests the cohesive energies of 22 transition metals missed by 0.4 eV per atom on average, and a compound carries its elements' errors in proportion.", "A label such as Se1 counts that element's sites, in the structure's order.", "The formation energy is relative to bcc Rb, bcc K, bcc Mo and trigonal Se.", "Our list of phases has no other structure of this formula, so none was compared.", "The gap in r²SCAN+rVV10 is typically 20 to 30% too narrow, by our tests."], "values": {"formation_energy_eV_per_atom": -0.966, "energy_above_hull_meV_per_atom": 4, "cohesive_energy_eV_per_atom": 3.62, "band_gap_eV": 1.22, "gap_is_direct": false, "least_direct_gap_eV": 1.29, "density_g_per_cm3": 4.03, "volume_Å3_per_atom": 31.57, "magnetic_order": "none", "dimensions_of_bonding": 3, "is_polar": false, "nearest_neighbours_Å": {"Mo–Se": 2.31, "K–Se": 3.3, "Rb–Se": 3.49}, "neighbours": {"Rb": "10 Se (8 at 3.49 to 3.63 and 2 at 4.09 Å)", "K": "9 Se at 3.30 to 3.74 Å and 1 Mo at 3.73 Å", "Mo": "4 Se (2 at 2.31, 1 at 2.32 and 1 at 2.33 Å) [MoSe₄ tetrahedron]", "Se1": "1 Mo at 2.33 Å, 4 K (1 at 3.30, 1 at 3.43 and 2 at 3.65 Å) and 1 Rb at 3.49 Å", "Se2": "1 Mo at 2.32 Å, 1 K at 3.30 Å and 3 Rb (1 at 3.54 and 2 at 3.60 Å)", "Se3": "1 Mo at 2.31 Å, 2 K at 3.41 and 3.74 Å and 3 Rb (1 at 3.58, 1 at 3.63 and 1 at 4.09 Å)"}, "lowest_mixture_of_other_formulas": [{"formula": "Rb2MoSe4", "space_group": "Pnma", "share_of_atoms": 0.5, "formation_energy_eV_per_atom": -0.982, "structure_is_from": "the Materials Project"}, {"formula": "K2Se2", "space_group": "P-62m", "share_of_atoms": 0.286, "formation_energy_eV_per_atom": -1.11, "structure_is_from": "the Materials Project"}, {"formula": "MoSe2", "space_group": "R3m", "share_of_atoms": 0.214, "formation_energy_eV_per_atom": -0.754, "structure_is_from": "the Materials Project"}], "energy_above_that_mixture_meV_per_atom": 4}, "structure": {"cell": {"a": 6.685, "b": 7.115, "c": 9.932, "beta": 110.65}, "sites": [["Rb", "2e", 0.1427, 0.25, 0.3913], ["K", "2e", 0.2973, 0.25, 0.9835], ["Mo", "2e", 0.6657, 0.25, 0.7762], ["Se", "2e", 0.8293, 0.25, 0.0261], ["Se", "2e", 0.9154, 0.25, 0.6634], ["Se", "4f", 0.4474, 0.5097, 0.7054]], "relaxed_in": "r²SCAN+rVV10", "before_relaxation": {"source": "a calculated one from the Alexandria database", "space_group": "P2_1/m", "cell": {"a": 7.006, "b": 7.272, "c": 10.141, "beta": 109.75}, "sites": [["Rb", "2e", 0.1717, 0.25, 0.4031], ["K", "2e", 0.2897, 0.25, 0.975], ["Mo", "2e", 0.6752, 0.25, 0.783], ["Se", "2e", 0.8356, 0.25, 0.0265], ["Se", "2e", 0.9098, 0.25, 0.6645], ["Se", "4f", 0.465, 0.507, 0.7184]]}}, "notes_on_the_results": {"notes": ["No moments survive from a start with parallel spins.", "The band gap is indirect, from the zone-boundary point k = (0.5, 0, 0) to a point near k = (0.13, 0, −0.19). The least direct gap lies at a point near k = (0.4, 0, −0.24). Here k is in the reciprocal axes of the conventional cell."], "on_the_method": {"known_error": "On compounds with a large volume per atom in our tests, it missed measured formation enthalpies by 0.06 eV per atom and volumes by 1.7% on average. Its competing phases and elements may have used any of our builds. Put on one zero, their energies agreed within 0.13 meV per atom in nine of ten, but about one magnetic run in fifty ended in another state."}}, "run_times": {"relaxation_and_ground_state": ["The learned potential PET-MAD, first guess at the structure, which DFT may not use (14 atoms): 10 s on 4 vCPUs (AMD EPYC).", "r²SCAN+rVV10 single point (14 atoms, 24 k-points, spin-polarised): 33 s on 4 vCPUs (Intel Xeon).", "r²SCAN+rVV10 single point (14 atoms, 90 k-points): 10 s on 16 vCPUs (Intel Xeon).", "r²SCAN+rVV10 relaxation (14 atoms, 24 k-points, 7 steps): 12 s on 16 vCPUs (Intel Xeon).", "r²SCAN+rVV10 single point with band energies, 2 runs (14 atoms, 24 k-points): 10 s (bands at 22 k-points) and 12 s (bands at 75 k-points) on 16 vCPUs (Intel Xeon).", "r²SCAN+rVV10 single point with band energies, 2 runs (14 atoms, 24 k-points, bands at 10 k-points): 15 to 22 s each on 4 vCPUs (Intel Xeon).", "Together these used 17 vCPU-minutes."]}}